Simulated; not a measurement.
{"series": "Scattering at the faces of CuAl2 (θ phase), with a thin quenched layer of TiN", "what_changes": "the face", "about": "These values are gathered from the members' own records, and the series may have further members that aren't given here. A pair of members is compared in the methods that have both. The methods disagree on it if two put it in opposite orders, each by more than any stated margin, and it's otherwise too close to tell if one is within that margin. Signs are counted likewise. A percentage is null where the mean size is within the margin. Agreement between methods doesn't show that they're right.", "quantities": [{"quantity": "drift_lost", "methods_and_checks": ["Plane-wave PAW DFT in the DFT code gave the probabilities with which the face reflects each Bloch state at the Fermi level of a half-infinite crystal into each other one. Boltzmann's equation then gave what that costs a current along the face, with the crystal's own band velocities and one mean free path for all states. Nothing is fitted. Structures were relaxed in r²SCAN (with rVV10 under a sheet), in cells about 1 nm wide, but for steps and ordered layers. A learned potential first relaxed any defects and roughness, and annealed or melted any cover that was laid at random, which may have ordered. All methods share those structures. Faces and their endings were chosen by their geometry, and not by their energies. drift_lost is 0 for a face that keeps every electron's velocity along it, and 1 for a diffuse one, and it passes 1 where electrons are turned back. One minus it is the specularity that gives a thick film the same resistivity under Fuchs' boundary condition on this crystal's own Fermi surface. That isn't the one that the free-electron formula would fit, nor the share that keeps its wavevector. The added resistivity times the thickness is for one such face on a film that is much thicker than the mean free path, and doesn't depend on that path. Both are means over the current's directions in the face, unless one is named. A point defect's cross-section is the rise in drift_lost over the flat bare face's, times the area for each defect. The atoms are frozen. Left out are roughness on scales beyond the cell, any conduction by surface states or by a covering layer itself, collisions while an electron lingers at the face, and a thin film's own quantised bands. This method missed its lab check. The main method differed from 14 measured rises in resistivity of thin single-crystal films, of 6 elemental metals, by a factor of 1.8 on average (all too low), with a guessed roughness or cover and the other face diffuse. In the one magnet it was over fourfold too low. It differed from 12 measured effects of covering or roughening a face by a factor of 2.0 on average, and on differences between one metal's covers did hardly better than predicting none. Nearly all of those measurements are from one laboratory. No compound has a firm check. Earlier calculations of scattering at faces missed too. For adsorbates in eight small cells, a cutoff of 570 eV, a thicker slab and a denser self-consistent mesh each moved drift_lost by at most 1.5%, four times the summed k-points by at most 3% (but one bare face's by 7%), and a deeper and finer relaxation by at most 6%. Cells 1.5 times as wide moved it by at most 3% for four rough faces and by +13% for an oxidised one, and raised four lone adsorbates' cross-sections by 0 to 23%. A smearing of 0.2 eV can itself change a face's reflections. Quantum wave packets, in tight-binding models fitted to DFT, were run on wide unrelaxed films 4 to 10 nm thick, with a lifetime of 15 fs. Their rise over the bulk's resistivity was the following multiple of this model's for the same finite film: 1.07 to 1.4 for rough Cu(111) and Cu(100), 1.4 to 1.6 for rough Rh(111), 1.6 to 2.4 for rough Mo(100), 0.8 to 0.9 for flat Cu(111), 1.2 to 1.3 for flat Rh(111), and 1.6 to 1.9 for flat Mo(100). On flat Cu(100) they gave a rise of 2 to 4%, where this model gives under 0.5%."], "members": [{"member": "CuAl2(110), ending in Al that lies 1.35 Å above the next layer, of Al (cut 1)", "note": "So thin a layer of TiN can crystallise as it cools, and its scattering then hangs on how its count of atoms fits the cell. Sample 2 of the layer is at least partly crystalline: in its most ordered slice of 16 heavy atoms, the strongest Bragg peak off the normal is 0.95 of the way from that of random places to a lattice's.", "r²SCAN": 0.925, "PBEsol": 0.924, "LAK": 0.917}, {"member": "CuAl2(100), ending in Al that lies 1.09 Å above the next layer, of Al", "note": "In this cell the flat bare face is reconstructed, with its outermost atoms 0.49 Å rms off the crystal's period. It may differ in another cell or when warm. So thin a layer of TiN can crystallise as it cools, and its scattering then hangs on how its count of atoms fits the cell. Its two samples' drift_lost differs by 0.10.", "r²SCAN": 0.833, "PBEsol": 0.863, "LAK": 0.83}, {"member": "CuAl2(001), ending in Al", "note": "So thin a layer of TiN can crystallise as it cools, and its scattering then hangs on how its count of atoms fits the cell. Here each sample formed planes, of 2+29+31+2 or 1+31+32 atoms. Sample 1 of the layer is at least partly crystalline: in its most ordered slice of 16 heavy atoms, the strongest Bragg peak off the normal is 0.99 of the way from that of random places to a lattice's. Sample 2 of the layer is at least partly crystalline: in its most ordered slice of 16 heavy atoms, the strongest Bragg peak off the normal is 1.00 of the way from that of random places to a lattice's. Its two samples' drift_lost differs by 0.12.", "r²SCAN": 0.656, "PBEsol": 0.661, "LAK": 0.653}], "agreement": {"margin": 0.02, "all methods": {"on_each_member's_sign": {"agree": 3, "disagree": 0}, "on_each_pair's_order": {"agree": 3, "disagree": 0}}, "PBEsol against r²SCAN": {"on_each_member's_sign": {"agree": 3, "disagree": 0}, "on_each_pair's_order": {"agree": 3, "disagree": 0}, "mean_difference": 0.0113, "mean_absolute_difference_as_percent_of_the_mean_size": 1.5, "mean_absolute_difference_in_changes_between_members_as_percent_of_their_mean_size": 11.5}, "LAK against r²SCAN": {"on_each_member's_sign": {"agree": 3, "disagree": 0}, "on_each_pair's_order": {"agree": 3, "disagree": 0}, "mean_difference": -0.00467, "mean_absolute_difference_as_percent_of_the_mean_size": 0.6, "mean_absolute_difference_in_changes_between_members_as_percent_of_their_mean_size": 1.9}}}, {"quantity": "one face's added resistivity times the film's thickness, in µΩ cm nm", "methods_and_checks": ["Plane-wave PAW DFT in the DFT code gave the probabilities with which the face reflects each Bloch state at the Fermi level of a half-infinite crystal into each other one. Boltzmann's equation then gave what that costs a current along the face, with the crystal's own band velocities and one mean free path for all states. Nothing is fitted. Structures were relaxed in r²SCAN (with rVV10 under a sheet), in cells about 1 nm wide, but for steps and ordered layers. A learned potential first relaxed any defects and roughness, and annealed or melted any cover that was laid at random, which may have ordered. All methods share those structures. Faces and their endings were chosen by their geometry, and not by their energies. drift_lost is 0 for a face that keeps every electron's velocity along it, and 1 for a diffuse one, and it passes 1 where electrons are turned back. One minus it is the specularity that gives a thick film the same resistivity under Fuchs' boundary condition on this crystal's own Fermi surface. That isn't the one that the free-electron formula would fit, nor the share that keeps its wavevector. The added resistivity times the thickness is for one such face on a film that is much thicker than the mean free path, and doesn't depend on that path. Both are means over the current's directions in the face, unless one is named. A point defect's cross-section is the rise in drift_lost over the flat bare face's, times the area for each defect. The atoms are frozen. Left out are roughness on scales beyond the cell, any conduction by surface states or by a covering layer itself, collisions while an electron lingers at the face, and a thin film's own quantised bands. This method missed its lab check. The main method differed from 14 measured rises in resistivity of thin single-crystal films, of 6 elemental metals, by a factor of 1.8 on average (all too low), with a guessed roughness or cover and the other face diffuse. In the one magnet it was over fourfold too low. It differed from 12 measured effects of covering or roughening a face by a factor of 2.0 on average, and on differences between one metal's covers did hardly better than predicting none. Nearly all of those measurements are from one laboratory. No compound has a firm check. Earlier calculations of scattering at faces missed too. For adsorbates in eight small cells, a cutoff of 570 eV, a thicker slab and a denser self-consistent mesh each moved drift_lost by at most 1.5%, four times the summed k-points by at most 3% (but one bare face's by 7%), and a deeper and finer relaxation by at most 6%. Cells 1.5 times as wide moved it by at most 3% for four rough faces and by +13% for an oxidised one, and raised four lone adsorbates' cross-sections by 0 to 23%. A smearing of 0.2 eV can itself change a face's reflections. Quantum wave packets, in tight-binding models fitted to DFT, were run on wide unrelaxed films 4 to 10 nm thick, with a lifetime of 15 fs. Their rise over the bulk's resistivity was the following multiple of this model's for the same finite film: 1.07 to 1.4 for rough Cu(111) and Cu(100), 1.4 to 1.6 for rough Rh(111), 1.6 to 2.4 for rough Mo(100), 0.8 to 0.9 for flat Cu(111), 1.2 to 1.3 for flat Rh(111), and 1.6 to 1.9 for flat Mo(100). On flat Cu(100) they gave a rise of 2 to 4%, where this model gives under 0.5%."], "members": [{"member": "CuAl2(110), ending in Al that lies 1.35 Å above the next layer, of Al (cut 1)", "note": "So thin a layer of TiN can crystallise as it cools, and its scattering then hangs on how its count of atoms fits the cell. Sample 2 of the layer is at least partly crystalline: in its most ordered slice of 16 heavy atoms, the strongest Bragg peak off the normal is 0.95 of the way from that of random places to a lattice's.", "r²SCAN": 12.11, "PBEsol": 11.54, "LAK": 12.33}, {"member": "CuAl2(100), ending in Al that lies 1.09 Å above the next layer, of Al", "note": "In this cell the flat bare face is reconstructed, with its outermost atoms 0.49 Å rms off the crystal's period. It may differ in another cell or when warm. So thin a layer of TiN can crystallise as it cools, and its scattering then hangs on how its count of atoms fits the cell. Its two samples' drift_lost differs by 0.10.", "r²SCAN": 12.16, "PBEsol": 12.21, "LAK": 12.34}, {"member": "CuAl2(001), ending in Al", "note": "So thin a layer of TiN can crystallise as it cools, and its scattering then hangs on how its count of atoms fits the cell. Here each sample formed planes, of 2+29+31+2 or 1+31+32 atoms. Sample 1 of the layer is at least partly crystalline: in its most ordered slice of 16 heavy atoms, the strongest Bragg peak off the normal is 0.99 of the way from that of random places to a lattice's. Sample 2 of the layer is at least partly crystalline: in its most ordered slice of 16 heavy atoms, the strongest Bragg peak off the normal is 1.00 of the way from that of random places to a lattice's. Its two samples' drift_lost differs by 0.12.", "r²SCAN": 13.04, "PBEsol": 12.56, "LAK": 13.21}], "agreement": {"margin": 0.3, "all methods": {"on_each_member's_sign": {"agree": 3, "disagree": 0}, "on_each_pair's_order": {"agree": 2, "disagree": 0, "too_close_to_tell": 1}}, "PBEsol against r²SCAN": {"on_each_member's_sign": {"agree": 3, "disagree": 0}, "on_each_pair's_order": {"agree": 2, "disagree": 0, "too_close_to_tell": 1}, "mean_difference": -0.333, "mean_absolute_difference_as_percent_of_the_mean_size": 2.9, "mean_absolute_difference_in_changes_between_members_as_percent_of_their_mean_size": 66.7}, "LAK against r²SCAN": {"on_each_member's_sign": {"agree": 3, "disagree": 0}, "on_each_pair's_order": {"agree": 2, "disagree": 0, "too_close_to_tell": 1}, "mean_difference": 0.19, "mean_absolute_difference_as_percent_of_the_mean_size": 1.5, "mean_absolute_difference_in_changes_between_members_as_percent_of_their_mean_size": 5.4}}}]}